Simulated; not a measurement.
{"step": "CH3CH(CH)NCH* → CH3CHCH* + HCN*", "face": "CoAl(110)", "about": "Part of a network of reactions for the thermal atomic layer deposition of CoAl on itself. The slab was cut from the crystal at rev-vdW-DF2's lattice (a = 2.839 Å), and is 6.2 Å thick, with its lowest 50% of atoms held and Al and Co outermost. It's the face that NiAl and RhAl have lowest in rev-vdW-DF2, and its surface energy is 5% above that of CoAl's own lowest, (210), at the middle of the film's range of chemical potentials. In rev-vdW-DF2's tests of this slab with Cl, CO and an adatom, a finer k-mesh than the energies' moved an energy of adsorption by up to 0.02 eV (0.8%), a wider cell (where the site was the same) by 0.006 eV (0.3%), and more held layers by 0.04 eV (1.9%), where the percentages are of those energies' mean size. The clean slab has no moment in rev-vdW-DF2, but r²SCAN+rVV10 has a magnetic state that is 41 meV an atom lower, which isn't used.", "method": "Plane-wave PAW DFT in our DFT code. rev-vdW-DF2 made the structures and vibrations, from starts that learned potentials proposed, and r²SCAN+rVV10, optB88-vdW and RPBE are single points on those structures. optB88-vdW is close kin to rev-vdW-DF2, so their agreement shows little, and RPBE has no dispersion, so it binds large fragments too weakly. A star marks what is adsorbed. Each fragment is alone in its cell on a clean face, where a film that grows is crowded and rough. Energies are electronic, with no zero-point energy unless they say so. The slab is Al32Co32, with its lowest 32 atoms held, in a cell of 0.91 nm² by 25 Å, with a dipole correction. Its k-mesh is 2×2 shifted for structures and 3×3 shifted for energies, which are extrapolated from a Gaussian smearing of 0.2 eV. Each energy had a search for lower electronic states. rev-vdW-DF2's also tested for a magnet, and the other methods have spin only where it found one. Wavenumbers are with the slab held still, so by the reduced mass the stretch of a bond to one of its atoms is too low, by up to about half where that atom is much the lighter. Reactants and products are each at their lowest found, and apart, from runs that aren't among those timed here. Atoms count as bonded within 1.22 times the sum of their covalent radii plus 0.1 Å, and hollows of different stacking aren't told apart.", "search": "The learned potential PET-MAD began 18 scans and 40 guesses with the bonds half made, and refined the lowest, which it also tried at 24 other places. Another learned potential climbed from 32 copies of the lowest tops. DFT tried 1 of the lowest paths, and a lower one may exist. Moves between sites and conformers are taken to be faster than the step. One calculator jumped between all these structures, which is the likely cause of any warning on its trajectory's energy.", "known_errors": ["Against 15 barriers of small molecules on Ru, Rh, Ir and NiAl, derived from measurements (three are those of functionals that match molecular beams, one of them RPBE), the mean absolute error was 0.41 eV (46% of the mean size) in rev-vdW-DF2, 0.50 (55%) in r²SCAN+rVV10, 0.35 (39%) in optB88-vdW and 0.16 (18%) in RPBE. On average rev-vdW-DF2 put the 7 from the gas 0.56 eV (77%) too low, the 5 splittings on the surface 0.29 eV (31%) too low and the 3 recombinations 0.28 eV (22%) too high. In rev-vdW-DF2, 29 differences between them of over 0.2 eV (0.87 on average) were 58% off, and 86% had the right sign. So rev-vdW-DF2 missed our pass mark (0.2 eV and 25%, with differences under 50% off and 85% right in sign). RPBE met it. Trends between faces are barely tested. No measured case had a halogen, a precursor or a large ligand, or was on Mo or a silicide.", "A random 162 steps were searched again on PET-MAD alone, about three times as hard and from another seed. In rev-vdW-DF2 its top was over 0.1 eV lower (about 14% of a typical barrier) in 24, and that much higher in 11. Only 10 of the lower ones were converged saddles that lead to the products, and those were at most 0.5 eV lower.", "As a test of the program alone, VASP made r²SCAN+rVV10 single points on the same structures for 1099 steps of smaller fragments without spin. Its barriers differed from our DFT code's by a mean 0.004 eV (0.6% of their mean size), and by at most 0.03."], "outcome": "The top is a saddle that was converged on DFT's forces, with a negative curvature along its mode. DFT relaxations from its two sides gave the structures before and after it. Those could stop at 0.05 eV/Å, so either may be a shelf and no true minimum.", "top_above_the_reactants_eV": {"rev-vdW-DF2": 0.53, "r²SCAN+rVV10": 0.41, "optB88-vdW": 0.58, "RPBE": 0.55, "range": "0.17 eV, 33% of their mean size (0.17 eV without RPBE)"}, "reaction_energy_eV": {"rev-vdW-DF2": -0.81, "r²SCAN+rVV10": -1.0, "optB88-vdW": -0.76, "RPBE": -0.85, "range": "0.24 eV, 28% of their mean size (0.24 eV without RPBE)", "signs": "agree"}, "rates": {"about": "By transition-state theory, at kT/h over the highest in free energy of the top and the two sides, with no tunnelling, diffusion or count of equivalent paths. Where two fragments meet, a constant is per site, and is to be multiplied by both coverages. The adsorbate's atoms vibrate harmonically on a rigid slab, with imaginary modes and those under 50 cm⁻¹ raised to that, which understates the entropy of what is loosely bound.", "°C": [200, 300, 400], "forward": {"rev-vdW-DF2_zero_point_change_to_the_top_eV": -0.1, "rev-vdW-DF2_prefactor_over_the_top_at_300_°C_per_s": "1.7e+13", "log10_rate_constant_per_s": {"rev-vdW-DF2": [8.6, 9.5, 10.1], "r²SCAN+rVV10": [9.9, 10.5, 11.0], "optB88-vdW": [8.0, 9.0, 9.7], "RPBE": [8.3, 9.3, 9.9], "range": [1.9, 1.5, 1.3], "range_without_RPBE": [1.9, 1.5, 1.3]}}, "backward": {"rev-vdW-DF2_zero_point_change_to_the_top_eV": -0.03, "rev-vdW-DF2_prefactor_over_the_top_at_300_°C_per_s": "5.2e+12", "log10_rate_constant_per_s": {"rev-vdW-DF2": [-1.2, 1.3, 3.0], "r²SCAN+rVV10": [-2.1, 0.5, 2.4], "optB88-vdW": [-1.3, 1.2, 2.9], "RPBE": [-1.9, 0.6, 2.5], "range": [0.9, 0.8, 0.6], "range_without_RPBE": [0.9, 0.8, 0.6]}}}, "in_rev-vdW-DF2": {"apart": {"CH3CH(CH)NCH*": "C to 2 Co; N to 1 Al and 1 Co; C to 1 Al and 1 Co", "CH3CHCH*": "C to 1 Al and 2 Co; C to 1 Co", "HCN*": "C to 1 Al and 2 Co; N to 1 Al and 2 Co"}, "along_the_path": {"before": {"eV_against_the_top_on_the_structures_mesh": -0.42, "parting_N3–C4_Å": 1.51, "bonded": "C to 1 Al and 2 Co (×2); N to 1 Al and 2 Co; C to 1 Al"}, "top": {"eV_against_the_top_on_the_structures_mesh": 0.0, "parting_N3–C4_Å": 1.89, "bonded": "C to 1 Al and 2 Co (×2); N to 1 Al and 2 Co; C to 1 Al"}, "after": {"eV_against_the_top_on_the_structures_mesh": -0.73, "parting_N3–C4_Å": 3.12, "bonded": "C to 1 Al and 2 Co (×2); N to 1 Al and 2 Co; H to 1 Co"}}, "at_the_top": {"bonds_to_the_slab_Å": {"C1–Co(s)": [2.02, 2.05], "C1–Al(s)": [2.15], "N3–Al(s)": [1.91], "N3–Co(s)": [1.98, 2.0], "C4–Al(s)": [2.54], "C6–Co(s)": [1.98, 2.1], "C6–Al(s)": [2.1]}, "own_bonds_Å": {"C1–N3": 1.34, "C4–C6": 1.46, "C4–C8": 1.5}, "bader_charge_e": -1.85, "bader_charges_e": {"C1": -0.14, "N3": -1.31, "C4": 0.09, "C6": -0.71, "C8": 0.03}, "work_function_eV": {"clean": 5.0, "with_it": 4.03}, "d_band_centre_of_the_bonded_atoms_when_clean_eV": -0.72, "largest_move_of_a_slab_atom_Å": 0.29, "wavenumbers_cm-1": "434i 95 146 177 233 252 283 310 369 451 487 495 564 597 727 883 941 994 1046 1090 1124 1138 1279 1294 1350 1421 1425 2619 2931 2975 2988 2996 3019", "structure_Å": "C1 0.00 0.00 1.37; H2 -0.34 0.22 2.39; N3 1.10 -0.73 1.14; C4 2.27 -1.72 2.26; H5 1.46 -2.39 2.59; C6 3.23 -2.31 1.33; H7 4.27 -2.10 1.73; C8 2.72 -0.73 3.29; H9 3.28 -1.26 4.08; H10 1.87 -0.21 3.76; H11 3.40 0.02 2.85; Al(s) -1.30 0.97 -0.05; Co(s) -0.33 -1.34 -0.11; Co(s) 1.19 0.82 -0.08; Al(s) 2.16 -1.47 -0.27; Co(s) 4.53 -1.49 -0.10; Co(s) 2.98 -3.69 -0.07"}}, "run_times": ["a search for a fragment's poses with the learned potential PET-MAD (75 atoms): 601 s on 16 vCPUs (AMD EPYC).", "a search for a step's saddles with the learned potential PET-MAD (75 atoms): 598 s on 16 vCPUs (AMD EPYC).", "rev-vdW-DF2 search for a saddle and its ends in our DFT code, with the learned potential PET-MAD choosing the steps (75 atoms): 294 s on 16 vCPUs (AMD EPYC).", "rev-vdW-DF2 relaxation of a slab in our DFT code (64 atoms): 17 s on 16 vCPUs (AMD EPYC).", "rev-vdW-DF2 single point on a slab in our DFT code, with a search for lower electronic states, 3 runs (64 to 75 atoms): 11 to 379 s each on 16 vCPUs (AMD EPYC).", "r²SCAN+rVV10 single point on a slab in our DFT code, with a search for lower electronic states, 2 runs (64 to 75 atoms): 66 to 71 s each on 16 vCPUs (AMD EPYC).", "optB88-vdW single point on a slab in our DFT code, with a search for lower electronic states, 2 runs (64 to 75 atoms): 23 to 62 s each on 16 vCPUs (AMD EPYC, Intel Xeon).", "RPBE single point on a slab in our DFT code, with a search for lower electronic states, 2 runs (64 to 75 atoms): 18 to 29 s each on 16 vCPUs (AMD EPYC).", "searches for saddles and their ends with a learned potential, and not DFT (75 atoms): 17 s on one shared H100.", "rev-vdW-DF2 force constants of an adsorbate by finite differences in our DFT code, 2 runs (75 atoms): 334 to 500 s each on 16 vCPUs (AMD EPYC)."]}